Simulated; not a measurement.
{"series": "Core levels of the products of the adsorption of HfI4 on bare silicides and aluminides", "what_changes": "the compound", "about": "These values are gathered from the members' own records, and the series may have further members that aren't given here. A pair of members is compared in the methods that have both. The methods disagree on it if two put it in opposite orders, each by more than any stated margin, and it's otherwise too close to tell if one is within that margin. Signs are counted likewise. A percentage is null where the mean size is within the margin. Agreement between methods doesn't show that they're right.", "quantities": [{"quantity": "Hf 4f7/2 binding energy from the Fermi level, in eV", "methods_and_checks": ["Plane-wave PAW DFT in VASP 6.6.1, as the difference of total energies with and without a core hole, corrected on a surface for the hole's periodic images. Each functional takes the same structure, which r²SCAN+rVV10 in our DFT code relaxed, mostly from a learned potential's proposal. Each element's binding energies are tied to one measured line, so the functionals' agreement on their size shows little, and it's their changes between members that test them. The runs have a frozen core, and on our test molecules r²SCAN's 2p shifts of Al, Si, P and S were on average 6 to 7% larger than all-electron PySCF's, by up to 0.6 eV, and some metals' were off by as large a share or more. A small shift whose initial- and final-state parts nearly cancel can be off by a larger one. A member with unlike atoms of an element gives the sort that its note names. Unless the quantity names an element, that atom can be of another element from one member to the next, as the one that binds comes first. Outside metals each face has its own zero, its vacuum level, so a change of binding energy between faces includes that of their potentials, and spectra wouldn't show it as it stands. Members can differ in their site and coverage, and their own records have the known errors."], "members": [{"member": "bare CoSi₂(111), ending in a Si–Co–Si trilayer", "note": "4f7/2 of Hf in HfI3, bonded to 3 I, and to 4 Si and 3 Co of the surface; its sort is unchecked against measurements", "r²SCAN": 15.45, "RPBE": 15.32, "PBEsol": 15.28}, {"member": "bare NiSi(010), in the setting Pnma, whose b is the shortest axis", "note": "4f7/2 of Hf in HfI2, bonded to 2 I, and to 3 Si and 3 Ni of the surface; its sort is unchecked against measurements", "r²SCAN": 14.93, "RPBE": 14.86, "PBEsol": 14.83}], "agreement": {"margin": 0.1, "all methods": {"on_each_member's_sign": {"agree": 2, "disagree": 0}, "on_each_pair's_order": {"agree": 1, "disagree": 0}}, "RPBE against r²SCAN": {"on_each_member's_sign": {"agree": 2, "disagree": 0}, "on_each_pair's_order": {"agree": 1, "disagree": 0}, "mean_difference": -0.1, "mean_absolute_difference_as_percent_of_the_mean_size": 0.7, "mean_absolute_difference_in_changes_between_members_as_percent_of_their_mean_size": 11.5}, "PBEsol against r²SCAN": {"on_each_member's_sign": {"agree": 2, "disagree": 0}, "on_each_pair's_order": {"agree": 1, "disagree": 0}, "mean_difference": -0.135, "mean_absolute_difference_as_percent_of_the_mean_size": 0.9, "mean_absolute_difference_in_changes_between_members_as_percent_of_their_mean_size": 13.5}}}, {"quantity": "shift from free HfI4's Hf bonded to 4 I, in eV", "methods_and_checks": ["Plane-wave PAW DFT in VASP 6.6.1, as the difference of total energies with and without a core hole, corrected on a surface for the hole's periodic images. Each functional takes the same structure, which r²SCAN+rVV10 in our DFT code relaxed, mostly from a learned potential's proposal. Each element's binding energies are tied to one measured line, so the functionals' agreement on their size shows little, and it's their changes between members that test them. The runs have a frozen core, and on our test molecules r²SCAN's 2p shifts of Al, Si, P and S were on average 6 to 7% larger than all-electron PySCF's, by up to 0.6 eV, and some metals' were off by as large a share or more. A small shift whose initial- and final-state parts nearly cancel can be off by a larger one. A member with unlike atoms of an element gives the sort that its note names. Unless the quantity names an element, that atom can be of another element from one member to the next, as the one that binds comes first. Outside metals each face has its own zero, its vacuum level, so a change of binding energy between faces includes that of their potentials, and spectra wouldn't show it as it stands. Members can differ in their site and coverage, and their own records have the known errors."], "members": [{"member": "bare CoSi₂(111), ending in a Si–Co–Si trilayer", "note": "4f7/2 of Hf in HfI3, bonded to 3 I, and to 4 Si and 3 Co of the surface; counted from free HfI4's Hf bonded to 4 I; its sort is unchecked against measurements", "r²SCAN": -2.55, "RPBE": -2.54, "PBEsol": -2.48}, {"member": "bare NiSi(010), in the setting Pnma, whose b is the shortest axis", "note": "4f7/2 of Hf in HfI2, bonded to 2 I, and to 3 Si and 3 Ni of the surface; counted from free HfI4's Hf bonded to 4 I; its sort is unchecked against measurements", "r²SCAN": -3.65, "RPBE": -3.52, "PBEsol": -3.39}], "agreement": {"margin": 0.1, "all methods": {"on_each_member's_sign": {"agree": 2, "disagree": 0}, "on_each_pair's_order": {"agree": 1, "disagree": 0}}, "RPBE against r²SCAN": {"on_each_member's_sign": {"agree": 2, "disagree": 0}, "on_each_pair's_order": {"agree": 1, "disagree": 0}, "mean_difference": 0.07, "mean_absolute_difference_as_percent_of_the_mean_size": 2.3, "mean_absolute_difference_in_changes_between_members_as_percent_of_their_mean_size": 10.9}, "PBEsol against r²SCAN": {"on_each_member's_sign": {"agree": 2, "disagree": 0}, "on_each_pair's_order": {"agree": 1, "disagree": 0}, "mean_difference": 0.165, "mean_absolute_difference_as_percent_of_the_mean_size": 5.3, "mean_absolute_difference_in_changes_between_members_as_percent_of_their_mean_size": 17.3}}}, {"quantity": "I 3d5/2 binding energy from the Fermi level, in eV", "methods_and_checks": ["Plane-wave PAW DFT in VASP 6.6.1, as the difference of total energies with and without a core hole, corrected on a surface for the hole's periodic images. Each functional takes the same structure, which r²SCAN+rVV10 in our DFT code relaxed, mostly from a learned potential's proposal. Each element's binding energies are tied to one measured line, so the functionals' agreement on their size shows little, and it's their changes between members that test them. The runs have a frozen core, and on our test molecules r²SCAN's 2p shifts of Al, Si, P and S were on average 6 to 7% larger than all-electron PySCF's, by up to 0.6 eV, and some metals' were off by as large a share or more. A small shift whose initial- and final-state parts nearly cancel can be off by a larger one. A member with unlike atoms of an element gives the sort that its note names. Unless the quantity names an element, that atom can be of another element from one member to the next, as the one that binds comes first. Outside metals each face has its own zero, its vacuum level, so a change of binding energy between faces includes that of their potentials, and spectra wouldn't show it as it stands. Members can differ in their site and coverage, and their own records have the known errors."], "members": [{"member": "bare CoSi₂(111), ending in a Si–Co–Si trilayer", "note": "3d5/2 of I, bonded to Co and Si of the surface; its sort is unchecked against measurements", "r²SCAN": 619.27, "RPBE": 619.35, "PBEsol": 619.37}, {"member": "bare NiSi(010), in the setting Pnma, whose b is the shortest axis", "note": "3d5/2 of I, bonded to Si of the surface; its sort is unchecked against measurements", "r²SCAN": 619.22, "RPBE": 619.28, "PBEsol": 619.3}], "agreement": {"margin": 0.1, "all methods": {"on_each_member's_sign": {"agree": 2, "disagree": 0}, "on_each_pair's_order": {"agree": 0, "disagree": 0, "too_close_to_tell": 1}}, "RPBE against r²SCAN": {"on_each_member's_sign": {"agree": 2, "disagree": 0}, "on_each_pair's_order": {"agree": 0, "disagree": 0, "too_close_to_tell": 1}, "mean_difference": 0.07, "mean_absolute_difference_as_percent_of_the_mean_size": 0.0, "mean_absolute_difference_in_changes_between_members_as_percent_of_their_mean_size": null}, "PBEsol against r²SCAN": {"on_each_member's_sign": {"agree": 2, "disagree": 0}, "on_each_pair's_order": {"agree": 0, "disagree": 0, "too_close_to_tell": 1}, "mean_difference": 0.09, "mean_absolute_difference_as_percent_of_the_mean_size": 0.0, "mean_absolute_difference_in_changes_between_members_as_percent_of_their_mean_size": null}}}, {"quantity": "shift from free HfI4's I bonded to Hf, in eV", "methods_and_checks": ["Plane-wave PAW DFT in VASP 6.6.1, as the difference of total energies with and without a core hole, corrected on a surface for the hole's periodic images. Each functional takes the same structure, which r²SCAN+rVV10 in our DFT code relaxed, mostly from a learned potential's proposal. Each element's binding energies are tied to one measured line, so the functionals' agreement on their size shows little, and it's their changes between members that test them. The runs have a frozen core, and on our test molecules r²SCAN's 2p shifts of Al, Si, P and S were on average 6 to 7% larger than all-electron PySCF's, by up to 0.6 eV, and some metals' were off by as large a share or more. A small shift whose initial- and final-state parts nearly cancel can be off by a larger one. A member with unlike atoms of an element gives the sort that its note names. Unless the quantity names an element, that atom can be of another element from one member to the next, as the one that binds comes first. Outside metals each face has its own zero, its vacuum level, so a change of binding energy between faces includes that of their potentials, and spectra wouldn't show it as it stands. Members can differ in their site and coverage, and their own records have the known errors."], "members": [{"member": "bare CoSi₂(111), ending in a Si–Co–Si trilayer", "note": "3d5/2 of I, bonded to Co and Si of the surface; counted from free HfI4's I bonded to Hf; its sort is unchecked against measurements", "r²SCAN": -1.74, "RPBE": -1.82, "PBEsol": -1.75}, {"member": "bare NiSi(010), in the setting Pnma, whose b is the shortest axis", "note": "3d5/2 of I, bonded to Si of the surface; counted from free HfI4's I bonded to Hf; its sort is unchecked against measurements", "r²SCAN": -2.35, "RPBE": -2.41, "PBEsol": -2.29}], "agreement": {"margin": 0.1, "all methods": {"on_each_member's_sign": {"agree": 2, "disagree": 0}, "on_each_pair's_order": {"agree": 1, "disagree": 0}}, "RPBE against r²SCAN": {"on_each_member's_sign": {"agree": 2, "disagree": 0}, "on_each_pair's_order": {"agree": 1, "disagree": 0}, "mean_difference": -0.07, "mean_absolute_difference_as_percent_of_the_mean_size": 3.4, "mean_absolute_difference_in_changes_between_members_as_percent_of_their_mean_size": 3.3}, "PBEsol against r²SCAN": {"on_each_member's_sign": {"agree": 2, "disagree": 0}, "on_each_pair's_order": {"agree": 1, "disagree": 0}, "mean_difference": 0.025, "mean_absolute_difference_as_percent_of_the_mean_size": 1.7, "mean_absolute_difference_in_changes_between_members_as_percent_of_their_mean_size": 11.5}}}, {"quantity": "shift from the substrate's own line, of a surface atom that the species has changed, in eV", "methods_and_checks": ["Plane-wave PAW DFT in VASP 6.6.1, as the difference of total energies with and without a core hole, corrected on a surface for the hole's periodic images. Each functional takes the same structure, which r²SCAN+rVV10 in our DFT code relaxed, mostly from a learned potential's proposal. Each element's binding energies are tied to one measured line, so the functionals' agreement on their size shows little, and it's their changes between members that test them. The runs have a frozen core, and on our test molecules r²SCAN's 2p shifts of Al, Si, P and S were on average 6 to 7% larger than all-electron PySCF's, by up to 0.6 eV, and some metals' were off by as large a share or more. A small shift whose initial- and final-state parts nearly cancel can be off by a larger one. A member with unlike atoms of an element gives the sort that its note names. Unless the quantity names an element, that atom can be of another element from one member to the next, as the one that binds comes first. Outside metals each face has its own zero, its vacuum level, so a change of binding energy between faces includes that of their potentials, and spectra wouldn't show it as it stands. Members can differ in their site and coverage, and their own records have the known errors."], "members": [{"member": "bare CoSi₂(111), ending in a Si–Co–Si trilayer", "note": "2p3/2 of surface Si bonded to 3 Co and 2 Si, and to I and Hf of the species; its sort is unchecked against measurements", "r²SCAN": -0.14, "RPBE": -0.16, "PBEsol": -0.13}, {"member": "bare NiSi(010), in the setting Pnma, whose b is the shortest axis", "note": "2p3/2 of surface Ni bonded to 4 Si, and to I of the species; its sort is unchecked against measurements", "r²SCAN": -0.84, "RPBE": -0.82, "PBEsol": -0.81}], "agreement": {"margin": 0.1, "all methods": {"on_each_member's_sign": {"agree": 2, "disagree": 0}, "on_each_pair's_order": {"agree": 1, "disagree": 0}}, "RPBE against r²SCAN": {"on_each_member's_sign": {"agree": 2, "disagree": 0}, "on_each_pair's_order": {"agree": 1, "disagree": 0}, "mean_difference": 0.0, "mean_absolute_difference_as_percent_of_the_mean_size": 4.1, "mean_absolute_difference_in_changes_between_members_as_percent_of_their_mean_size": 5.7}, "PBEsol against r²SCAN": {"on_each_member's_sign": {"agree": 2, "disagree": 0}, "on_each_pair's_order": {"agree": 1, "disagree": 0}, "mean_difference": 0.02, "mean_absolute_difference_as_percent_of_the_mean_size": 4.1, "mean_absolute_difference_in_changes_between_members_as_percent_of_their_mean_size": 2.9}}}]}